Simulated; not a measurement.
{"material": "amorphous Zr₁O₁.₄₅N₀.₃₆ on Si", "family": "amorphous insulators on silicon, germanium and other cubic channels", "design": {"channel": "Si", "host": "Zr", "guest": null, "share": 0.4, "nitrogen": 0.2}, "what": "one periodic stack of amorphous Zr₁O₁.₄₅N₀.₃₆ and Si(001), with two interfaces", "formula": "Zr41N18O71Si88", "method": "A stack is periodic, with two abrupt interfaces on Si(001), and has no native oxide, interlayer, hydrogen or fixed charge. The insulator has just enough extra anions to take the electrons of the faces' cut bonds. The insulator was melted and quenched between the faces by the learned potential PET-MAD, with every mass set to 25 u, under restraints that keep the channel whole, its back bonds free of anions, the anions apart and the film unpolarised. Then r²SCAN relaxed it for up to about eight steps at one k-point, with the channel's inner planes held, and lined up the two sides by the potentials at their atoms. The insulator's edges are medians over 6 cells of the glass alone, which PET-MAD quenched and r²SCAN relaxed. They are from PBE0 with 1/ε∞ of exact exchange, in one snapshot of PET-MAD's zero-point and 300 K vibrations. The channel's edges are HSE06's at r²SCAN's lattice, with the valence edge raised as spin–orbit coupling raises r²SCAN's. The code is our DFT code, but for the channel's lattice and spin–orbit shift and the glass's ε∞, which are VASP's.", "check_against_measurements": {"summary": "This method failed its check, against internal photoemission from one group on 12 channels and photoemission from seven groups on silicon. Between channels, a change in the insulator's conduction edge over the channel's valence edge was 0.68 eV off (root mean square), where 0.5 was allowed and predicting no change gives 0.70. A change of insulator was 0.69 eV off for electrons, against 0.64, and 0.87 for holes, against 0.92. Without silica, both were about twice as far off as predicting no change. Against internal photoemission, the conduction edges of insulators other than silica lay 0.5 eV too low on silicon, on average, and 0.5 eV too high on germanium. Barriers for holes were 0.7 eV too high on average, and Al₂O₃'s and HfO₂'s on silicon 0.9 to 2.3 eV too high. Nine of the alloy channels weren't compared, SiGe among them. The channel's gap, which the barrier for electrons subtracts, is unchecked, as are the density, the permittivity and the bonds.", "properties": {}}, "caveats": ["The potential feels no long-range field, and it sets where the ions near the interface end up, and so the interface's dipole. Melting eight pairs again in r²SCAN moved their mean barriers by up to 0.7 eV, and the standard errors leave that out.", "A stack has a gap if r²SCAN gives it over 0.3 eV at its one k-point. The others are averaged in, and the mean is unsound if they are the majority.", "By our own rule, a cell is partly crystallised if its cations' strongest Bragg peak is over half a perfect crystal's. Glassy ones have 0.15 to 0.4 of it, and some lie between.", "The hybrid's gaps of these glasses can miss those of real films by about 2 eV either way. Silica's is 9.9 eV against a measured 8.9 (Afanas'ev and Stesmans, 2000)."], "why_null": "On silicon, melts by this potential put the conduction edges of Al₂O₃, AlN and ZrO₂ 0.9 to 1.7 eV below those from internal photoemission, so such melts' barriers are left null where the cations are mostly Al or mostly Zr.", "against_photoemission": "This very pair wasn't compared. In the check's ZrO₂ on Si, the insulator's conduction edge over the channel's valence edge is 0.57 eV below the median of 3 series of measurements (whose values span 1.0 eV), and the barrier for holes is 0.30 eV above the median of 3 series of measurements (whose values span 0.6 eV). Nitrogen moves the valence edge, and this design may miss by another amount.", "this_stack": {"electron_barrier_ev": null, "hole_barrier_ev": null, "r2scan_gap_at_one_k_point_ev": 1.097}, "mean_of_all_stacks": {"electron_barrier_ev": null, "hole_barrier_ev": null, "percent_with_a_gap": 100.0}, "partly_crystallised": false, "strongest_bragg_peak_of_the_cations": 0.333, "mean_atom_of_the_channel_faces": {"bonds_to_insulator_anions": 2.0, "bonds_to_insulator_cations": 0.062, "bonds_along_the_face": 0.0, "share_with_under_four_bonds": 0.0}, "largest_force_left_ev_angstrom": 0.49, "quench_ps": 13.8, "structure_from_learned_potential": {"lattice_angstrom": [[10.88, 0.0, 0.0], [0.0, 10.88, 0.0], [0.0, 0.0, 30.113]], "sites_fractional": [["Si", 0.0242, 0.008, 0.4467], ["Si", 0.22, 0.2225, 0.4497], ["Si", 0.9711, 0.4608, 0.4538], ["Si", 0.2715, 0.768, 0.4539], ["Si", 0.4572, 0.9859, 0.4618], ["Si", 0.7705, 0.2496, 0.4507], ["Si", 0.5212, 0.5061, 0.4528], ["Si", 0.7236, 0.7266, 0.4564], ["Si", 0.1197, 0.3712, 0.4066], ["Si", 0.3687, 0.118, 0.4071], ["Si", 0.1345, 0.8684, 0.4043], ["Si", 0.377, 0.6205, 0.4092], ["Si", 0.6291, 0.3672, 0.4073], ["Si", 0.8765, 0.1148, 0.4044], ["Si", 0.6159, 0.8801, 0.4145], ["Si", 0.8699, 0.6196, 0.4112], ["Si", 0.9972, 0.2472, 0.3604], ["Si", 0.2498, 0.9984, 0.3594], ["Si", 0.9974, 0.7448, 0.3635], ["Si", 0.2488, 0.4997, 0.3631], ["Si", 0.4973, 0.2462, 0.3629], ["Si", 0.7425, 0.9931, 0.3632], ["Si", 0.5004, 0.7515, 0.3642], ["Si", 0.7499, 0.4979, 0.362], ["Si", 0.125, 0.125, 0.3161], ["Si", 0.375, 0.375, 0.3161], ["Si", 0.125, 0.625, 0.3161], ["Si", 0.375, 0.875, 0.3161], ["Si", 0.625, 0.125, 0.3161], ["Si", 0.875, 0.375, 0.3161], ["Si", 0.625, 0.625, 0.3161], ["Si", 0.875, 0.875, 0.3161], ["Si", 0.0, 0.0, 0.271], ["Si", 0.25, 0.25, 0.271], ["Si", 0.0, 0.5, 0.271], ["Si", 0.25, 0.75, 0.271], ["Si", 0.5, 0.0, 0.271], ["Si", 0.75, 0.25, 0.271], ["Si", 0.5, 0.5, 0.271], ["Si", 0.75, 0.75, 0.271], ["Si", 0.125, 0.375, 0.2258], ["Si", 0.375, 0.125, 0.2258], ["Si", 0.125, 0.875, 0.2258], ["Si", 0.375, 0.625, 0.2258], ["Si", 0.625, 0.375, 0.2258], ["Si", 0.875, 0.125, 0.2258], ["Si", 0.625, 0.875, 0.2258], ["Si", 0.875, 0.625, 0.2258], ["Si", 0.0, 0.25, 0.1806], ["Si", 0.25, 0.0, 0.1806], ["Si", 0.0, 0.75, 0.1806], ["Si", 0.25, 0.5, 0.1806], ["Si", 0.5, 0.25, 0.1806], ["Si", 0.75, 0.0, 0.1806], ["Si", 0.5, 0.75, 0.1806], ["Si", 0.75, 0.5, 0.1806], ["Si", 0.125, 0.125, 0.1355], ["Si", 0.375, 0.375, 0.1355], ["Si", 0.125, 0.625, 0.1355], ["Si", 0.375, 0.875, 0.1355], ["Si", 0.625, 0.125, 0.1355], ["Si", 0.875, 0.375, 0.1355], ["Si", 0.625, 0.625, 0.1355], ["Si", 0.875, 0.875, 0.1355], ["Si", 0.9972, 0.0077, 0.0885], ["Si", 0.2391, 0.2641, 0.0894], ["Si", 0.002, 0.5039, 0.0922], ["Si", 0.2593, 0.7463, 0.0901], ["Si", 0.4985, 1.0, 0.0884], ["Si", 0.7496, 0.2453, 0.0878], ["Si", 0.4943, 0.5001, 0.0892], ["Si", 0.7478, 0.7527, 0.0921], ["Si", 0.1252, 0.4046, 0.0402], ["Si", 0.3612, 0.1318, 0.0486], ["Si", 0.1292, 0.8736, 0.0503], ["Si", 0.3834, 0.6289, 0.0388], ["Si", 0.6132, 0.3678, 0.0458], ["Si", 0.8818, 0.1368, 0.0364], ["Si", 0.6326, 0.8683, 0.0411], ["Si", 0.8804, 0.6337, 0.0508], ["Si", 0.9687, 0.3262, 0.993], ["Si", 0.2366, 0.0059, 0.0037], ["Si", 0.0044, 0.7578, 0.0043], ["Si", 0.222, 0.5658, 0.9894], ["Si", 0.4813, 0.2433, 0.9989], ["Si", 0.7945, 0.9592, 0.997], ["Si", 0.5543, 0.6931, 0.9919], ["Si", 0.7533, 0.5002, 0.0132], ["O", 0.9559, 0.1654, 0.5525], ["Zr", 0.7196, 0.7245, 0.7058], ["O", 0.3504, 0.095, 0.7609], ["N", 0.6223, 0.2194, 0.8444], ["Zr", 0.5236, 0.9516, 0.9593], ["N", 0.1881, 0.2748, 0.7897], ["O", 0.6821, 0.0846, 0.6231], ["O", 0.3866, 0.3334, 0.6699], ["O", 0.1164, 0.1193, 0.4632], ["O", 0.0221, 0.0002, 0.627], ["O", 0.507, 0.7702, 0.8473], ["Zr", 0.5246, 0.4469, 0.7077], ["O", 0.5759, 0.8349, 0.6841], ["Zr", 0.7526, 0.3005, 0.8054], ["Zr", 0.498, 0.1941, 0.6281], ["O", 0.0392, 0.0437, 0.7217], ["Zr", 0.6797, 0.1578, 0.9073], ["Zr", 0.4389, 0.2659, 0.5253], ["O", 0.5195, 0.1235, 0.6914], ["O", 0.3211, 0.9588, 0.8392], ["O", 0.8152, 0.9078, 0.7116], ["Zr", 0.0904, 0.6126, 0.9041], ["Zr", 0.8224, 0.9832, 0.6457], ["Zr", 0.0206, 0.9815, 0.5555], ["O", 0.3556, 0.3018, 0.8658], ["O", 0.1334, 0.0582, 0.9689], ["O", 0.6381, 0.3435, 0.6544], ["N", 0.6424, 0.35, 0.745], ["O", 0.0144, 0.7794, 0.5758], ["O", 0.4415, 0.5544, 0.6007], ["O", 0.2035, 0.9716, 0.5671], ["O", 0.1826, 0.7032, 0.4916], ["O", 0.9261, 0.209, 0.8245], ["N", 0.9207, 0.8746, 0.9777], ["Zr", 0.4577, 0.9788, 0.7195], ["Zr", 0.768, 0.2792, 0.7041], ["O", 0.6342, 0.5883, 0.6644], ["O", 0.271, 0.2737, 0.4964], ["N", 0.483, 0.4455, 0.5031], ["O", 0.5507, 0.6106, 0.7433], ["O", 0.7223, 0.9859, 0.9489], ["Zr", 0.0845, 0.638, 0.54], ["O", 0.3769, 0.2968, 0.9642], ["N", 0.1145, 0.3181, 0.6105], ["N", 0.8064, 0.7756, 0.635], ["O", 0.4193, 0.0364, 0.6079], ["Zr", 0.5869, 0.6313, 0.806], ["O", 0.9071, 0.6061, 0.902], ["O", 0.8132, 0.3286, 0.5837], ["O", 0.3656, 0.5948, 0.6792], ["Zr", 0.2447, 0.3354, 0.9216], ["O", 0.2409, 0.0988, 0.6694], ["O", 0.2012, 0.5484, 0.5745], ["Zr", 0.5203, 0.9491, 0.8387], ["Zr", 0.4016, 0.9265, 0.5524], ["O", 0.6966, 0.5843, 0.5685], ["Zr", 0.294, 0.245, 0.7253], ["N", 0.6714, 0.5973, 0.9785], ["O", 0.3261, 0.7985, 0.6055], ["O", 0.049, 0.8934, 0.8849], ["N", 0.5503, 0.7887, 0.5682], ["O", 0.378, 0.3966, 0.7531], ["O", 0.7849, 0.7614, 0.504], ["Zr", 0.7501, 0.475, 0.6222], ["O", 0.8299, 0.383, 0.8707], ["N", 0.1085, 0.2932, 0.7083], ["O", 0.3494, 0.9492, 0.9742], ["Zr", 0.7532, 0.1566, 0.5609], ["O", 0.3417, 0.8473, 0.6899], ["O", 0.8793, 0.1472, 0.912], ["O", 0.5201, 0.0311, 0.8994], ["Zr", 0.2213, 0.6785, 0.7103], ["Zr", 0.022, 0.4634, 0.7186], ["Zr", 0.9826, 0.2899, 0.8797], ["Zr", 0.7695, 0.9522, 0.784], ["O", 0.1192, 0.5516, 0.6673], ["N", 0.4732, 0.0685, 0.5106], ["O", 0.6318, 0.3354, 0.9207], ["O", 0.6618, 0.4701, 0.8207], ["O", 0.706, 0.9695, 0.8449], ["N", 0.1026, 0.6649, 0.9726], ["Zr", 0.07, 0.18, 0.6555], ["Zr", 0.5258, 0.5963, 0.5459], ["O", 0.4988, 0.76, 0.9456], ["O", 0.7141, 0.7576, 0.7755], ["O", 0.9827, 0.942, 0.4927], ["N", 0.4105, 0.5392, 0.8339], ["O", 0.5665, 0.9556, 0.7727], ["O", 0.5664, 0.1422, 0.9725], ["Zr", 0.2645, 0.1459, 0.8312], ["O", 0.791, 0.1344, 0.759], ["O", 0.1541, 0.1859, 0.885], ["O", 0.8813, 0.1598, 0.6655], ["O", 0.943, 0.538, 0.5929], ["Zr", 0.006, 0.8652, 0.7301], ["N", 0.3703, 0.8624, 0.482], ["Zr", 0.2725, 0.4353, 0.6214], ["O", 0.0568, 0.3172, 0.9472], ["Zr", 0.9917, 0.3557, 0.5642], ["O", 0.9435, 0.8858, 0.7936], ["O", 0.7247, 0.1818, 0.4957], ["O", 0.02, 0.4841, 0.5062], ["Zr", 0.4619, 0.7251, 0.6427], ["O", 0.1198, 0.4406, 0.8691], ["O", 0.1645, 0.8058, 0.7637], ["Zr", 0.2203, 0.9293, 0.6378], ["Zr", 0.5314, 0.3848, 0.8642], ["O", 0.5868, 0.2413, 0.5697], ["O", 0.5761, 0.5576, 0.8951], ["O", 0.6117, 0.6256, 0.4712], ["Zr", 0.2518, 0.4537, 0.8031], ["O", 0.8613, 0.4353, 0.6741], ["N", 0.1066, 0.7997, 0.6721], ["O", 0.8699, 0.3551, 0.4677], ["O", 0.3671, 0.3019, 0.5859], ["Zr", 0.9939, 0.0021, 0.9314], ["Zr", 0.399, 0.6455, 0.8886], ["Zr", 0.0234, 0.184, 0.7667], ["O", 0.914, 0.671, 0.7088], ["N", 0.2721, 0.5297, 0.9342], ["Zr", 0.7384, 0.785, 0.5687], ["O", 0.1153, 0.051, 0.8097], ["Zr", 0.9786, 0.6845, 0.6402], ["Zr", 0.1469, 0.8751, 0.8276], ["N", 0.8468, 0.4175, 0.9765], ["Zr", 0.7568, 0.506, 0.9198], ["O", 0.2151, 0.7116, 0.8663], ["O", 0.8205, 0.9659, 0.5714], ["O", 0.9018, 0.3463, 0.7538], ["N", 0.1523, 0.55, 0.758]]}, "structure_after_r2scan": {"lattice_angstrom": [[10.88, 0.0, 0.0], [0.0, 10.88, 0.0], [0.0, 0.0, 30.113]], "sites_fractional": [["Si", 0.0246, 0.0104, 0.447], ["Si", 0.2174, 0.2261, 0.4496], ["Si", 0.9659, 0.4682, 0.4521], ["Si", 0.2756, 0.7732, 0.4532], ["Si", 0.4593, 0.9933, 0.4603], ["Si", 0.7701, 0.253, 0.4495], ["Si", 0.5225, 0.5089, 0.45], ["Si", 0.7234, 0.732, 0.4547], ["Si", 0.1179, 0.3758, 0.4072], ["Si", 0.3664, 0.1225, 0.4068], ["Si", 0.1345, 0.8706, 0.4047], ["Si", 0.377, 0.6237, 0.4086], ["Si", 0.6285, 0.3675, 0.4061], ["Si", 0.877, 0.1163, 0.4047], ["Si", 0.6161, 0.8854, 0.4141], ["Si", 0.8683, 0.6247, 0.4099], ["Si", 0.9983, 0.2487, 0.3605], ["Si", 0.2497, 0.9994, 0.3593], ["Si", 0.9986, 0.7471, 0.3629], ["Si", 0.249, 0.5006, 0.3627], ["Si", 0.4965, 0.2468, 0.3621], ["Si", 0.7441, 0.9948, 0.3625], ["Si", 0.5015, 0.7535, 0.3635], ["Si", 0.7502, 0.4986, 0.3613], ["Si", 0.125, 0.125, 0.3161], ["Si", 0.375, 0.375, 0.3161], ["Si", 0.125, 0.625, 0.3161], ["Si", 0.375, 0.875, 0.3161], ["Si", 0.625, 0.125, 0.3161], ["Si", 0.875, 0.375, 0.3161], ["Si", 0.625, 0.625, 0.3161], ["Si", 0.875, 0.875, 0.3161], ["Si", 0.0, 0.0, 0.271], ["Si", 0.25, 0.25, 0.271], ["Si", 0.0, 0.5, 0.271], ["Si", 0.25, 0.75, 0.271], ["Si", 0.5, 0.0, 0.271], ["Si", 0.75, 0.25, 0.271], ["Si", 0.5, 0.5, 0.271], ["Si", 0.75, 0.75, 0.271], ["Si", 0.125, 0.375, 0.2258], ["Si", 0.375, 0.125, 0.2258], ["Si", 0.125, 0.875, 0.2258], ["Si", 0.375, 0.625, 0.2258], ["Si", 0.625, 0.375, 0.2258], ["Si", 0.875, 0.125, 0.2258], ["Si", 0.625, 0.875, 0.2258], ["Si", 0.875, 0.625, 0.2258], ["Si", 0.0, 0.25, 0.1806], ["Si", 0.25, 0.0, 0.1806], ["Si", 0.0, 0.75, 0.1806], ["Si", 0.25, 0.5, 0.1806], ["Si", 0.5, 0.25, 0.1806], ["Si", 0.75, 0.0, 0.1806], ["Si", 0.5, 0.75, 0.1806], ["Si", 0.75, 0.5, 0.1806], ["Si", 0.125, 0.125, 0.1355], ["Si", 0.375, 0.375, 0.1355], ["Si", 0.125, 0.625, 0.1355], ["Si", 0.375, 0.875, 0.1355], ["Si", 0.625, 0.125, 0.1355], ["Si", 0.875, 0.375, 0.1355], ["Si", 0.625, 0.625, 0.1355], ["Si", 0.875, 0.875, 0.1355], ["Si", 0.998, 0.0065, 0.0882], ["Si", 0.2407, 0.2615, 0.0893], ["Si", 0.0037, 0.5021, 0.0921], ["Si", 0.2609, 0.7447, 0.0898], ["Si", 0.5003, 0.9973, 0.0881], ["Si", 0.75, 0.2433, 0.0875], ["Si", 0.4955, 0.4964, 0.0887], ["Si", 0.7502, 0.7495, 0.0921], ["Si", 0.1238, 0.3983, 0.0395], ["Si", 0.3622, 0.1275, 0.0486], ["Si", 0.1281, 0.8693, 0.0504], ["Si", 0.3837, 0.6238, 0.0377], ["Si", 0.6137, 0.3633, 0.0448], ["Si", 0.88, 0.1332, 0.0349], ["Si", 0.634, 0.8628, 0.0406], ["Si", 0.8812, 0.6301, 0.0506], ["Si", 0.9663, 0.3181, 0.9925], ["Si", 0.2385, 0.9993, 0.0044], ["Si", 0.0046, 0.7531, 0.0037], ["Si", 0.2179, 0.5576, 0.9898], ["Si", 0.4824, 0.2357, 0.9982], ["Si", 0.7951, 0.9544, 0.9958], ["Si", 0.5566, 0.6889, 0.991], ["Si", 0.7541, 0.4975, 0.013], ["O", 0.9583, 0.1834, 0.5536], ["Zr", 0.7172, 0.7419, 0.6994], ["O", 0.3432, 0.0764, 0.7602], ["N", 0.6302, 0.2184, 0.8407], ["Zr", 0.5209, 0.9437, 0.9578], ["N", 0.1934, 0.2604, 0.7904], ["O", 0.6762, 0.1016, 0.6248], ["O", 0.3794, 0.3412, 0.6679], ["O", 0.1167, 0.1207, 0.4647], ["O", 0.0134, 0.0106, 0.6266], ["O", 0.5151, 0.7335, 0.844], ["Zr", 0.5003, 0.4643, 0.7049], ["O", 0.568, 0.8482, 0.6783], ["Zr", 0.756, 0.3222, 0.8083], ["Zr", 0.4931, 0.2046, 0.627], ["O", 0.0278, 0.0457, 0.7206], ["Zr", 0.6861, 0.134, 0.902], ["Zr", 0.4373, 0.2751, 0.5239], ["O", 0.4862, 0.1374, 0.6932], ["O", 0.3291, 0.9396, 0.8386], ["O", 0.7957, 0.9274, 0.7108], ["Zr", 0.0891, 0.5997, 0.904], ["Zr", 0.8178, 0.0025, 0.6466], ["Zr", 0.0167, 0.0019, 0.5544], ["O", 0.3564, 0.2723, 0.8694], ["O", 0.1385, 0.0548, 0.9688], ["O", 0.6313, 0.3567, 0.6555], ["N", 0.6445, 0.4148, 0.7474], ["O", 0.0202, 0.7909, 0.5768], ["O", 0.432, 0.5657, 0.5926], ["O", 0.1981, 0.988, 0.5669], ["O", 0.1896, 0.7091, 0.492], ["O", 0.918, 0.1987, 0.8208], ["N", 0.9227, 0.8713, 0.9767], ["Zr", 0.4543, 0.9736, 0.7174], ["Zr", 0.7572, 0.3084, 0.7062], ["O", 0.6178, 0.6043, 0.6644], ["O", 0.2684, 0.2815, 0.4959], ["N", 0.4852, 0.4516, 0.5011], ["O", 0.4497, 0.6118, 0.7441], ["O", 0.7195, 0.9744, 0.9479], ["Zr", 0.0783, 0.6527, 0.5371], ["O", 0.3787, 0.2932, 0.964], ["N", 0.11, 0.3319, 0.6151], ["N", 0.8052, 0.7929, 0.6329], ["O", 0.4199, 0.0473, 0.606], ["Zr", 0.5672, 0.596, 0.7944], ["O", 0.907, 0.5929, 0.9037], ["O", 0.8133, 0.3452, 0.5837], ["O", 0.3489, 0.5911, 0.6675], ["Zr", 0.2405, 0.321, 0.9224], ["O", 0.2331, 0.0995, 0.6676], ["O", 0.175, 0.5364, 0.5705], ["Zr", 0.5245, 0.9135, 0.8377], ["Zr", 0.3944, 0.9398, 0.5506], ["O", 0.6914, 0.5991, 0.5693], ["Zr", 0.3022, 0.2297, 0.7228], ["N", 0.676, 0.5959, 0.9778], ["O", 0.3165, 0.8074, 0.6021], ["O", 0.0565, 0.8788, 0.8853], ["N", 0.5442, 0.8002, 0.5685], ["O", 0.381, 0.3761, 0.7529], ["O", 0.7788, 0.7692, 0.5034], ["Zr", 0.7463, 0.4868, 0.621], ["O", 0.8449, 0.3796, 0.8692], ["N", 0.1125, 0.2893, 0.7102], ["O", 0.3478, 0.9375, 0.9744], ["Zr", 0.7519, 0.175, 0.5609], ["O", 0.3382, 0.8454, 0.6877], ["O", 0.8816, 0.1297, 0.9081], ["O", 0.5199, 0.009, 0.896], ["Zr", 0.2231, 0.678, 0.7101], ["Zr", 0.0282, 0.4574, 0.7166], ["Zr", 0.9882, 0.2722, 0.8766], ["Zr", 0.7552, 0.9924, 0.7796], ["O", 0.1107, 0.5637, 0.6677], ["N", 0.471, 0.0789, 0.509], ["O", 0.6505, 0.3101, 0.9198], ["O", 0.6604, 0.4733, 0.8353], ["O", 0.7003, 0.9715, 0.843], ["N", 0.1019, 0.6591, 0.9724], ["Zr", 0.0634, 0.1864, 0.6557], ["Zr", 0.5269, 0.609, 0.5407], ["O", 0.5004, 0.7519, 0.944], ["O", 0.6839, 0.7149, 0.7644], ["O", 0.9805, 0.9451, 0.4931], ["N", 0.407, 0.5089, 0.8368], ["O", 0.564, 0.9455, 0.7712], ["O", 0.5592, 0.1301, 0.9705], ["Zr", 0.2669, 0.1298, 0.8311], ["O", 0.7579, 0.1646, 0.7551], ["O", 0.151, 0.166, 0.8849], ["O", 0.8749, 0.1815, 0.6675], ["O", 0.9324, 0.5515, 0.5944], ["Zr", 0.9953, 0.8649, 0.7322], ["N", 0.3719, 0.8707, 0.4808], ["Zr", 0.274, 0.4493, 0.619], ["O", 0.05, 0.3025, 0.9458], ["Zr", 0.9979, 0.3781, 0.5668], ["O", 0.9111, 0.9032, 0.7897], ["O", 0.7254, 0.189, 0.4957], ["O", 0.006, 0.5023, 0.5043], ["Zr", 0.4558, 0.7338, 0.6371], ["O", 0.1226, 0.4229, 0.8682], ["O", 0.1487, 0.7977, 0.7655], ["Zr", 0.2101, 0.9322, 0.6367], ["Zr", 0.5265, 0.3647, 0.8687], ["O", 0.5854, 0.2557, 0.5692], ["O", 0.5456, 0.5205, 0.9091], ["O", 0.6119, 0.6297, 0.4688], ["Zr", 0.2532, 0.4423, 0.8016], ["O", 0.8543, 0.4563, 0.6754], ["N", 0.1054, 0.8075, 0.6734], ["O", 0.8667, 0.361, 0.4653], ["O", 0.3646, 0.3107, 0.5847], ["Zr", 0.0025, 0.9941, 0.9303], ["Zr", 0.4026, 0.6211, 0.8907], ["Zr", 0.0303, 0.1807, 0.7666], ["O", 0.9076, 0.6999, 0.7077], ["N", 0.2601, 0.5144, 0.935], ["Zr", 0.7327, 0.8023, 0.5676], ["O", 0.118, 0.0351, 0.8096], ["Zr", 0.9766, 0.699, 0.6397], ["Zr", 0.1599, 0.8593, 0.8299], ["N", 0.8466, 0.4127, 0.9763], ["Zr", 0.7552, 0.4921, 0.92], ["O", 0.2144, 0.693, 0.8645], ["O", 0.8157, 0.9843, 0.5711], ["O", 0.9053, 0.3514, 0.7545], ["N", 0.1568, 0.5432, 0.7562]]}, "definitions": "The barrier for holes is the channel's valence edge less the insulator's, and that for electrons is the insulator's conduction edge less the channel's. By our own rule, the glass's valence edge passes over one filled level for every 20 anions, which in oxides usually puts it 0.2 to 0.7 eV under the highest, and with nitrogen can put it further. Its conduction edge passes over up to as many empty levels that are spread over fewer than ten atoms.", "run_times": ["r²SCAN and HSE06 on the channel's crystal in our DFT code (8 atoms): 26 s on 16 vCPUs (Intel Xeon).", "melt, quench and vibrations of the glass with PET-MAD, 6 runs (101 atoms): 2,112 to 2,162 s each on 4 vCPUs (AMD EPYC).", "r²SCAN relaxation of the glass in our DFT code, 6 runs (101 atoms): 88 to 740 s each on 16 vCPUs (AMD EPYC).", "levels of the glass in our DFT code, once with HSE06 and twice with dielectric-dependent PBE0, 6 runs (101 atoms): 194 to 850 s each on 16 vCPUs (AMD EPYC, Intel Xeon).", "melt and quench of the insulator on the channel with PET-MAD, 10 runs (218 atoms): 672 to 1,365 s each on 16 vCPUs (AMD EPYC, Intel Xeon).", "r²SCAN relaxation of the stack in our DFT code, 10 runs (218 atoms): 125 to 388 s each on 16 vCPUs (AMD EPYC, Intel Xeon)."]}